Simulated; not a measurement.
{"series": "Single impacts of Cl on bare amorphous InGaZnO₄, along the normal, aimed at a point 0.1 Å from the highest In atom", "what_changes": "the impact's energy", "about": "These values are gathered from the members' own records, and the series may have further members that aren't given here. A pair of members is compared in the methods that have both. The methods disagree on it if two put it in opposite orders, each by more than any stated margin, and it's otherwise too close to tell if one is within that margin. Signs are counted likewise. A percentage is null where the mean size is within the margin. Agreement between methods doesn't show that they're right.", "quantities": [{"quantity": "the share of its energy that the projectile takes away, in %", "methods_and_checks": ["Each value is from one trajectory of a neutral atom into a slab at rest, by Born–Oppenheimer dynamics in VASP in the functional that is named. It hasn't been checked against measurements. The periodic cells are small, which can change what leaves and the damage. Such cells were tested against much larger ones with Ar, on a learned potential. Where either cell lost an atom off its top, both lost as many in about 70%. The counts of broken bonds differed by 28% of their mean. Bonds are judged by distance."], "members": [{"member": "5 eV", "note": "In r²SCAN: The Cl is reflected, and keeps 0.07 eV (1.3% of its energy). Nothing else leaves within 236 fs. No bond is left broken or new.", "r²SCAN": 1.3}, {"member": "25 eV", "note": "In r²SCAN: The Cl is reflected, and keeps 5.96 eV (23.9% of its energy). Nothing else leaves within 240 fs. The computing time ran out before the impact was over, so the slab wasn't relaxed. The run in r²SCAN was stopped early, at 240 fs. Its own record lists a doubt.", "r²SCAN": 23.9}]}, {"quantity": "the projectile's greatest depth beneath the host's highest atom, in Å", "methods_and_checks": ["Each value is from one trajectory of a neutral atom into a slab at rest, by Born–Oppenheimer dynamics in VASP in the functional that is named. It hasn't been checked against measurements."], "members": [{"member": "5 eV", "r²SCAN": -0.65}, {"member": "25 eV", "note": "The run in r²SCAN was stopped early, at 240 fs. Its own record lists a doubt.", "r²SCAN": -0.25}]}, {"quantity": "the greatest kinetic energy of any of the slab's atoms, in eV", "methods_and_checks": ["Each value is from one trajectory of a neutral atom into a slab at rest, by Born–Oppenheimer dynamics in VASP in the functional that is named. It hasn't been checked against measurements."], "members": [{"member": "5 eV", "r²SCAN": 2.08}, {"member": "25 eV", "note": "The run in r²SCAN was stopped early, at 240 fs. Its own record lists a doubt.", "r²SCAN": 14.25}]}, {"quantity": "the potential energy at the step with the greatest force on the projectile, in eV", "methods_and_checks": ["Single points in VASP on structures from one r²SCAN trajectory for each member, counted from the slab at rest and the projectile far away. All the methods share those structures, and what an impact leaves is partly chance, so their agreement doesn't make a jump between members a trend. No such energy has been checked against a measurement."], "members": [{"member": "5 eV", "r²SCAN": 3.34, "r²SCAN+rVV10": 3.22, "PBEsol": 2.9, "RPBE": 3.89}, {"member": "25 eV", "note": "The run in r²SCAN was stopped early, at 240 fs. Its own record lists a doubt.", "r²SCAN": 18.47, "r²SCAN+rVV10": 18.34, "PBEsol": 17.56, "RPBE": 19.07}], "agreement": {"margin": 0.2, "all methods": {"on_each_member's_sign": {"agree": 2, "disagree": 0}, "on_each_pair's_order": {"agree": 1, "disagree": 0}}, "r²SCAN+rVV10 against r²SCAN": {"on_each_member's_sign": {"agree": 2, "disagree": 0}, "on_each_pair's_order": {"agree": 1, "disagree": 0}, "mean_difference": -0.125, "mean_absolute_difference_as_percent_of_the_mean_size": 1.1, "mean_absolute_difference_in_changes_between_members_as_percent_of_their_mean_size": 0.1}, "PBEsol against r²SCAN": {"on_each_member's_sign": {"agree": 2, "disagree": 0}, "on_each_pair's_order": {"agree": 1, "disagree": 0}, "mean_difference": -0.675, "mean_absolute_difference_as_percent_of_the_mean_size": 6.2, "mean_absolute_difference_in_changes_between_members_as_percent_of_their_mean_size": 3.1}, "RPBE against r²SCAN": {"on_each_member's_sign": {"agree": 2, "disagree": 0}, "on_each_pair's_order": {"agree": 1, "disagree": 0}, "mean_difference": 0.575, "mean_absolute_difference_as_percent_of_the_mean_size": 5.3, "mean_absolute_difference_in_changes_between_members_as_percent_of_their_mean_size": 0.3}}}]}